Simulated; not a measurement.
{"formula": "SrZnOSe", "space_group": "Cmc2_1", "property": "electric field gradients and quadrupole couplings", "method": {"name": "r²SCAN", "program": "dft", "known_error": "In our tests on 74 crystals, 83 quadrupole couplings of various elements lay typically 10% from the measured ones, and within 25% four times in five, though small ones can be far off."}, "notes": ["The gradients are for atoms at rest. Vzz is the tensor's principal value of largest size. A coupling is the size of eQVzz/h, for the isotope's tabulated quadrupole moment Q (Stone, IAEA, INDC(NDS)-0833, 2021).", "The remaining notes are on the crystal's structure and ground state.", "The gap in r²SCAN is typically 20 to 30% too narrow, by our tests."], "caution": "Some of these results are doubtful; see the notes after them.", "values": {"sites": {"Sr": {"Vzz_1e21_V_per_m2": 7.09, "asymmetry": 0.9, "isotope": "87Sr", "quadrupole_coupling_size_MHz": 52.3, "highest_NQR_line_MHz": 8.11}, "Zn": {"Vzz_1e21_V_per_m2": -7.01, "asymmetry": 0.31, "Vzz_axis": "at 24° to its shortest bond (to O)", "isotope": "67Zn", "quadrupole_coupling_size_MHz": 20.7, "highest_NQR_line_MHz": 6.09}, "O": {"Vzz_1e21_V_per_m2": 7.07, "asymmetry": 0.55, "isotope": "17O", "quadrupole_coupling_size_MHz": 4.38, "highest_NQR_line_MHz": 1.25}, "Se": {"Vzz_1e21_V_per_m2": -11.6, "asymmetry": 0.7}}}, "structure": {"cell": {"a": 4.055, "b": 13.526, "c": 6.13}, "sites": [["Sr", "4a", 0, 0.1484, 0], ["Zn", "4a", 0, 0.4393, 0.0967], ["O", "4a", 0, 0.4432, 0.4184], ["Se", "4a", 0, 0.1629, 0.4999]], "relaxed_in": "r²SCAN", "starting_structure": "a calculated one from the Open Quantum Materials Database"}, "ground_state": {"method": "r²SCAN", "program": "dft", "energy_above_hull_meV_per_atom": 21, "magnetic_order": "none"}, "notes_on_the_results": {"notes": ["Where the asymmetry is near 1, Vzz's sign and axis say little.", "The remaining notes are on the crystal's structure and ground state.", "Another structure of this formula, one from OQMD in space group P6_3mc, lies 21 meV per atom below the crystal."]}, "run_times": {"this_property": ["r²SCAN single point with electric field gradients (8 atoms, 216 k-points): 15 s on 4 vCPUs (AMD EPYC)."]}}